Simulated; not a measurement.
{"formula": "PdCrF6", "space_group": "P-1", "property": "magnetic ordering temperature, exchange couplings and magnons", "method": {"name": "r²SCAN+U (U = 1 eV on Cr) fit to collinear orders' energies, with a classical Monte Carlo", "program": "The DFT code and UppASD 6.0.2", "known_error": "On oxides and fluorides with a U it was mostly too low, and came within a quarter of the measured ordering temperature for 7 of 9 in our first test but only 1 of 11 in a second, where it gave 0.1 to 2 times the measured one, and it was far too high for a ferromagnetic iodide."}, "notes": ["The couplings are from the energies of collinear orders, with the relaxed crystal held. 32 runs were made, in cells of up to 32 atoms. The k-meshes have 48 to 210 points.", "The magnons are from linear spin-wave theory without anisotropy.", "The Curie–Weiss temperature is much rougher than an ordering temperature, and can have the wrong sign where couplings compete.", "A coupling's neighbours are the number of such pairs that an atom of its first site has, on average.", "With a U the couplings and magnons may still be too strong. Classical spins order too low, which can hide that in the temperature.", "The remaining notes are on the crystal's structure and ground state.", "r²SCAN+U can choose the wrong magnetic order, or give one to a crystal that really has none."], "caution": "Some of these results are doubtful; see the notes after them.", "values": {"neel_temperature_K": 93, "mean_field_temperature_K": 175, "curie_weiss_temperature_K": -63, "model_keeps_the_order": true, "magnon_bandwidth_meV": 94, "fastest_magnon_speed_km_per_s": 15, "slowest_magnon_speed_km_per_s": 4.4, "mean_spins_with_what_they_induce_μB": {"Pd": 1.0, "Cr": 3.0}, "chief_couplings": [{"pair": "Pd–Cr", "distance_Å": 3.59, "neighbours": 2, "spins": "parallel", "J_meV": 3.1}, {"pair": "Pd–Cr", "distance_Å": 3.61, "neighbours": 2, "spins": "parallel", "J_meV": 2.1}, {"pair": "Pd–Cr", "distance_Å": 3.73, "neighbours": 2, "spins": "opposed", "J_meV": -17.8}, {"pair": "Cr–Cr", "distance_Å": 5.3, "neighbours": 2, "spins": "parallel", "J_meV": -0.7}]}, "structure": {"cell": {"a": 4.885, "b": 4.906, "c": 5.301, "alpha": 63.32, "beta": 89.68, "gamma": 61.19}, "sites": [["Pd", "1a", 0, 0, 0], ["Cr", "1f", 0.5, 0, 0.5], ["F", "2i", 0.1105, 0.1503, 0.253], ["F", "2i", 0.2517, 0.1565, 0.7422], ["F", "2i", 0.4269, 0.4607, 0.2674]], "relaxed_in": "r²SCAN+U (U = 1 eV on Cr)", "starting_structure": "a calculated one, made by putting other elements into a structure from the Materials Project or the Crystallography Open Database and relaxing it with the learned potential PET-OMat"}, "ground_state": {"method": "r²SCAN+U", "program": "dft", "energy_above_hull_meV_per_atom": 42, "magnetic_order": "antiferromagnetic"}, "notes_on_the_results": {"notes": ["They are fitted to E = −Σ J e·e over pairs of unit vectors, so a positive J favours parallel spins. There are 16 couplings, out to 6.1 Å, which take in those of longer bonds. Of the couplings, 12 are too small to tell from none, and taken as none. The fit misses the energies by 0.46 meV per spin, where those energies span 46 meV per spin. With only 7 of the couplings it misses by 0.47, so the others may be standing in for something else, and the results are rough.", "All of one atom's couplings add up to: Pd +45.9, Cr +44.5 meV. In such a sum each counts as positive where it favours this order. In the model, parallel spins lie 36 meV per spin above this order, with the structure held.", "In the model this order is stable against every small turn, so no spiral, canting or other order lies lower.", "With the same couplings, quantum spins that all had one S would have mean-field and Curie–Weiss temperatures (S + 1)/S times as large as these classical ones. But the model's moments differ in size, and if the real spins do too, no such factor holds.", "The remaining notes are on the crystal's structure and ground state.", "The crystal has moments on Pd, which has no U, and in our tests on such compounds the gap in r²SCAN+U was typically a third of HSE06's."]}, "run_times": {"this_property": ["r²SCAN+U single point, 32 runs (spin-polarised): from 11 s (8 atoms, 210 k-points) to 32 s (32 atoms, 54 k-points) on 16 vCPUs, summing to 9.1 min.", "UppASD, classical Heisenberg Monte Carlo temperature scan with the model's ground state and spin waves (4 spins and 14 couplings per cell, supercells of some thousands of spins): 16 s on 16 vCPUs (Intel Xeon).", "Together these used 2.5 vCPU-hours."]}}